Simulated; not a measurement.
{"formula": "ScMn2Al4", "space_group": "I4/mmm", "property": "magnetic ordering temperature, exchange couplings and magnons", "method": {"name": "r²SCAN linear response, with a classical Monte Carlo", "program": "The DFT code and UppASD 6.0.2"}, "notes": ["These values belong to the calculated collinear order, which may well not be the real one, and another order would have others.", "The spins are turned slightly, with all the electrons free to relax, and the energy is mapped on E = −Σ J e·e over pairs of unit vectors, so a positive J favours parallel spins.", "The model leaves out anisotropy, which can hold a collinear order against a small gain.", "The Curie–Weiss temperature is much rougher than an ordering temperature, and can have the wrong sign where couplings compete.", "A coupling's neighbours are the number of such pairs that an atom of its first site has, on average.", "The remaining notes are on the crystal's structure and ground state.", "r²SCAN can give a metal moments that are too large, or that the real one lacks, and can choose the wrong order."], "caution": "Some of these results are doubtful; see the notes after them.", "values": {"neel_temperature_K": null, "mean_field_temperature_K": null, "curie_weiss_temperature_K": -488, "model_keeps_the_order": false, "magnon_bandwidth_meV": null, "mean_spins_with_what_they_induce_μB": {"Mn": 2.29}, "chief_couplings": [{"pair": "Mn–Mn", "distance_Å": 2.57, "neighbours": 2, "spins": "parallel", "J_meV": -39.8}, {"pair": "Mn–Mn", "distance_Å": 4.62, "neighbours": 4, "spins": "half opposed", "J_meV": -18.8}, {"pair": "Mn–Mn", "distance_Å": 5.29, "neighbours": 8, "spins": "half opposed", "J_meV": 13.9}, {"pair": "Mn–Mn", "distance_Å": 6.91, "neighbours": 4, "spins": "parallel", "J_meV": -15.7}, {"pair": "Mn–Mn", "distance_Å": 6.91, "neighbours": 4, "spins": "opposed", "J_meV": -0.5}, {"pair": "Mn–Mn", "distance_Å": 7.02, "neighbours": 4, "spins": "opposed", "J_meV": -13.1}, {"pair": "Mn–Mn", "distance_Å": 7.02, "neighbours": 4, "spins": "opposed", "J_meV": 5.1}, {"pair": "Mn–Mn", "distance_Å": 7.7, "neighbours": 2, "spins": "parallel", "J_meV": 13.0}]}, "structure": {"cell": {"a": 6.534, "c": 5.134}, "sites": [["Sc", "2a", 0, 0, 0], ["Mn", "4d", 0, 0.5, 0.25], ["Al", "8h", 0.3022, 0.3022, 0]], "relaxed_in": "r²SCAN", "starting_structure": "a calculated one from the Alexandria database"}, "ground_state": {"method": "r²SCAN", "program": "dft", "energy_above_hull_meV_per_atom": 57, "magnetic_order": "antiferromagnetic"}, "notes_on_the_results": {"notes": ["With all its spins parallel, the crystal lies 16 meV per spin above this order in r²SCAN, which is far less than in the model. So its spins don't follow the model, and none of these values can be relied on.", "In this calculation it is a metal.", "All of one atom's couplings add up to: Mn −60.9 meV. In such a sum each counts as positive where it favours this order. The model fades them out between 12 and 24 Å, and each sum is of the faded ones, though the chief couplings are given whole. Pairs that the crystal's symmetry relates have different couplings in this order, which no Heisenberg model on a rigid lattice would give. One cause may be that the order strains the cell, so that the pairs' lengths differ from those listed by up to 0.02 Å. The couplings are therefore averaged, and then add up to: Mn −31.5 meV. In the model, parallel spins lie 47 meV per spin above this order, with the structure held.", "Cooled in UppASD, the model ends in a spiral or canted state, 140 meV per spin below this order. In that state the Mn–Mn pairs at 2.57 Å that are parallel in this order have a mean cosine of −0.90, and the Mn–Mn pairs at 5.29 Å that are opposed in this order have a mean cosine of +0.56. That is for the averaged couplings. With those that were calculated, a small turn lowers this order's energy markedly, so a canted state or another order may lie lower.", "In a classical Monte Carlo (UppASD) the cooled state orders at 496 K, against 932 K in mean field. Since that state isn't the collinear order that was calculated, neither of its temperatures is given as a value. Couplings from small turns may not hold so far from the calculated order, so they suggest only that turning some spins would lower it.", "The response is on a k-mesh of 500 points, with a smearing of 0.1 eV.", "A metal's distant couplings converge slowly. In our test on 142 metals of up to 16 atoms, by the force theorem, a k-mesh 1.5 times as fine, with the couplings faded out by 36 Å, changed the mean-field temperature by a median 1%. It changed those stiffnesses and magnon speeds that we would give as values by a median 3%, and one in ten by over 14%, and it reversed the order's stability against small turns in 9 of the metals.", "The remaining notes are on the crystal's structure and ground state.", "The crystal's relaxation began in space group Immm with 7 atoms in the primitive cell, and ended within 0.03 Å of the higher symmetry of space group I4/mmm.", "In its magnetic order, a distortion strains the crystal by up to 0.4% and shifts atoms by up to 0.01 Å, which is averaged out in the structure that is given."]}, "run_times": {"this_property": ["r²SCAN single point (14 atoms, 81 k-points, spin-polarised, light settings): 17 s on 4 vCPUs (Intel Xeon).", "r²SCAN single point with exchange couplings (14 atoms, 500 k-points, spin-polarised): 13 min on 16 vCPUs (Intel Xeon).", "UppASD, classical Heisenberg Monte Carlo temperature scan with the model's ground state (4 spins and 2,092 couplings per cell, supercells of some thousands of spins): 19 min on 4 vCPUs (AMD EPYC).", "Together these used 4.8 vCPU-hours."]}}